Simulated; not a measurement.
{"film": "amorphous In–Sn oxide (In:Sn = 5:1)", "defect": "a proton", "series": "Protons in whole cells of amorphous oxides, from film to film", "method": "Plane-wave PAW DFT in our DFT code, at the one k-point (¼, ¼, ¼) and at the film's own fixed lattice. r²SCAN found the structures, with the middle of a smooth cutoff at 330 eV in the searches and then at 540 eV. HSE06, DD-PBE0 and HISS are single points at those structures, at 510 eV. DD-PBE0 has 1/ε∞ = 0.242 of exact exchange, by the film's calculated ε∞, and HISS is a double range-separated hybrid. An even number of electrons was relaxed without spin, and then tested for a lower magnetic state in r²SCAN, but not in the hybrids. \"HSE06, relaxed\" has each structure converged again in HSE06. The search alone was at the k-point (½, ½, ½). A site is named by the metals about its O in the perfect film. The proton was relaxed from three starts on every O, and from more on the lower ones, with no anneal of the film. The hydride was relaxed in holes throughout the cell, and again about the lowest. A minimum or a hop wasn't kept if its atoms that move over 0.5 Å are 20 or more, and form a chain across the cell, and so join their own images. A glass can relax for good when it's disturbed. So at low or limiting minima the defect was undone and the film relaxed, and any gain of over 0.05 eV was added back there, and at each minimum that is nearer to that film than to the first. That test can miss a gain, so a low site may still owe some of its depth to one. It can also find a gain that a form hadn't taken, which puts that form too high. At −1, H was also searched throughout the cell as a hydroxyl beside two electrons that metals trap, mostly by drawing two metals together as the O between them made way, or by making room for a lone pair on any Sn, Sb or Ge. That search was at (¼, ¼, ¼), and passed over any form whose undoing left the glass itself lower. Each such form has its own correction for images. It had no hops, so how fast it arises is unknown. The table's energies are r²SCAN single points at 540 eV on the search's structures. An O's lowest minimum may also be one that the search for hops came upon, and the low sites were searched hardest. The cell's lowest were relaxed again at 540 eV. A formation energy has the Fermi level at the same method's conduction edge, with the atoms at rest, counts O from ½O₂ and H from ½H₂, and has Kumagai and Oba's correction for a charge's images, as the mean over the cell's converged structures at that charge. The level is the Fermi level at which the lowest forms that were found at the two charges tie, wherever they lie in the cell. It's counted from that edge, so one in the gap is negative. Lengths, charges and harmonic wavenumbers are r²SCAN's. A metal counts as bonded to O and to H within 2.65 and 2.45 Å for In and 2.6 and 2.35 Å for Sn. A bond to O is broken or made if it passes that by 0.15 Å on both sides.", "film's_making": "The film is modelled by 6 cubic and periodic cells of 155 atoms, with no surface and no hydrogen of their own. They're fully oxidised (In at +3, Sn at +4), so no cation dopes them, and they have no carriers. A learned potential cooled each from a melt, at 30 K/ps from 1,900 to 700 K, at no pressure. Its cations began mixed at random, and cells so small can't show whether they would separate. 3 more of this film's cells were dropped for beginning to crystallise. r²SCAN relaxed the cells to zero pressure, though a cube keeps a shear stress, mostly of 1 to 2 GPa, and aged them: it put a vacancy (neutral, and +2) or a proton at each O, or a hydride beside each metal atom, relaxed, undid that and relaxed again, and kept forms that were over 0.04 eV lower with no O–O or metal–metal bond. A wider search can still find lower ones. A sputtered or ALD film isn't made so, and its structure may differ.", "known_errors": "The following tests are of the same methods in amorphous In–Ga–Zn oxides, and not in this film. In six cells of different compositions, r²SCAN's search for the proton went on with more starts at every O and about 70% more hops, which lowered the lowest site in one, by 0.06 eV. An anneal by a learned potential, of 32 ps at up to 900 K, then led to a deeper site in two, by 0.12 and 0.18 eV (9 and 15% of the long-range barrier), or in all six, by up to 0.5, if changes that span the cell count. None of those cells was of lowered density. Some of a site's depth in a hybrid may be a gain of the film's that r²SCAN lacks. The remaining tests were of defects at single sites in such films. Forms in five compositions were relaxed again in cells eight times as large, in r²SCAN at the lower cutoff and with no new search. Some bare vacancies then gave their electrons to the band, and fell by 0.4 to 1.5 eV (30% of r²SCAN's gap or more), so the small cell can hold forms that a film wouldn't. They were all three neutral ones whose filled level lay within 0.3 eV of the conduction edge, three of 13 from there to 0.7, and seven of nine at +1 within 0.6, but none of 13 deeper forms. With electrons kept at the defect, 39 levels moved by 0.05 eV (root mean square; 4% of that gap), and 81 formation energies by 0.06, but 20 others, in which more than five atoms move over 0.5 Å, by 0.18 (15%). At the same structures, 16 r²SCAN levels differed in VASP by 0.04 eV, and 40 formation energies by 0.07 (root mean squares; 3 and 5% of the gap). From each method's conduction edge, 29 levels lay on average 0.57 eV higher in r²SCAN than in the RPA with G₀W₀'s edge, and 0.40 higher in HSE06 (19 and 14% of G₀W₀'s gap). DD-PBE0's and HISS's differed from the RPA's by 2 and 5% of it (root mean squares), though their gaps are 17% wider. Those tests were made before the hydroxyl was searched at −1. With about twice the starts its energy stayed within 0.05 eV at 17 of 24 sites, fell at six, by up to 0.3 eV (about 25% of r²SCAN's gap), and rose at one, by 0.4. A site then also starts from the whole cell's other minima, which lowered about one in eight, by a median of 0.3 eV and up to 1.2. Others may be missed by as much. In cells eight times as large, 20 forms with two electrons trapped beside one H were relaxed again too. Five of the nine whose filled level lay over r²SCAN's conduction edge or within 0.3 eV of it gave them to the band, but none of 11 deeper ones. With their electrons kept, their levels moved by 0.05 eV (root mean square; 3% of r²SCAN's gap). With the hydroxyl, 13 r²SCAN levels differed in VASP by 0.02 eV (2% of the gap), and 11 lay on average 0.57 eV over the RPA's, HSE06's 0.36 over, DD-PBE0's 0.04 under and HISS's 0.06 over (19, 12, 1 and 2% of G₀W₀'s gap). The correction for images puts its whole charge at the H, which by a model of two point charges lowers its level by about 0.02 eV.", "lab_check": "Nothing that this method gives for defects in this film has been checked against measurements. Against six measured amorphous oxides with Sn or Mg, HSE06's gaps were on average 31% too narrow, and HISS's and DD-PBE0's 12 and 15% off (root mean squares). What follows is of the same method in oxides of In, Ga and Zn alone. We found no measured thermodynamic level or formation energy of this defect in an amorphous film, so those and their trends with composition are unchecked. r²SCAN and HSE06 make H a shallow donor in crystalline ZnO, In₂O₃ and β-Ga₂O₃, as H or muonium is observed to be, while DD-PBE0 and HISS put its (+1/−1) level 0.3 eV under β-Ga₂O₃'s conduction edge. In dense amorphous InGaZnO₄ each method makes the lowest H⁺ stabler than the lowest H⁻ up to the conduction edge, in all eight cells, and in HSE06 no neutral atom was stable at any of 58 sites, as measured carriers and muons imply. A hydroxyl beside two trapped electrons, which was searched after that check, is stabler than the cell's lowest H⁺ at the edge in one of them in DD-PBE0 and HISS, and in none in r²SCAN or HSE06. With no bar set, H⁻'s filled level there (at the 50 or so sites where it stood out from the valence band) was on average 27% shallower in HSE06 than a measured state that grows with H but may be OH's, and 3 to 6% deeper in HISS and DD-PBE0. Five of hydrogen's harmonic wavenumbers in crystalline ZnO and In₂O₃ were 5.3% from measured ones in r²SCAN (root mean square, with the stretches' anharmonicity taken out), which just misses our bar of 5%. HSE06's gap of amorphous InGaZnO₄ is 21% under measured ones, and DD-PBE0's and HISS's are 8 to 9% over.", "cell": {"name": "cell 1", "atoms": "In50 Sn10 O95", "side_Å": 12.63, "film's_density_g/cm³": 6.92, "defects_per_cm³": "5e+20"}, "table_in_r²SCAN": {"columns": "the O and its metals; and at its lowest minimum, H's distances to that O and to the next in Å, the furthest move of an atom of the film in Å, and the energy. Energies are in eV, over the table's lowest.", "rows": ["60 In2Sn2 1.010 1.64 0.4 2.12", "62 In2Sn2 0.980 2.05 0.5 1.82", "63 Sn3 0.974 1.99 0.2 1.75", "64 In2Sn 1.002 1.73 0.8 1.00", "65 In3Sn 0.972 2.12 1.3 0.67", "66 In4 1.075 1.47 0.9 0.57", "67 In4 1.000 1.72 1.0 0.25", "68 In4 0.995 1.73 1.2 0.64", "69 In3Sn 1.020 1.54 0.9 1.25", "70 Sn2 1.019 1.53 0.4 0.09", "71 In4 0.987 1.76 0.6 0.94", "72 In4 0.998 1.70 0.9 0.63", "73 In4 0.969 2.47 0.7 1.61", "74 In4 0.975 2.20 0.9 0.98", "75 In4 0.975 1.97 1.3 0.93", "76 In4 0.995 1.77 0.9 0.85", "77 In4 1.013 1.65 1.0 0.73", "78 In4 0.984 1.91 0.5 1.11", "79 In3 0.970 2.27 0.9 0.00", "80 In3 0.974 2.38 0.9 0.84", "81 In4 0.984 1.90 0.4 1.96", "82 In3Sn 0.999 1.83 0.9 1.26", "83 In3Sn 1.033 1.53 0.5 1.37", "84 In2Sn 0.972 2.50 1.1 0.41", "85 In4 0.977 2.24 0.8 0.83", "86 In3 0.979 1.72 1.1 0.42", "88 In2Sn 1.000 1.83 0.4 1.44", "89 In2Sn 0.991 1.86 0.8 0.92", "90 In4 1.039 1.42 0.9 0.64", "91 In3Sn 0.971 2.32 0.5 1.41", "92 In3 0.973 2.20 0.9 0.84", "93 In3Sn 1.001 1.64 1.2 0.64", "94 In2Sn 1.005 1.59 0.6 0.63", "95 In3Sn 0.979 2.12 0.5 1.35", "96 In3Sn 0.970 2.18 1.1 0.77", "97 In2Sn 0.974 2.17 1.3 0.07", "98 In4 1.026 1.57 0.9 0.82", "99 In4 1.056 1.41 0.6 1.45", "100 In3 0.986 1.76 1.0 0.39", "101 InSn2 1.026 1.52 1.1 0.58", "102 In3Sn 0.976 1.97 1.2 1.19", "104 In3Sn 1.035 1.49 0.4 0.85", "105 In3Sn 0.987 1.74 1.0 0.61", "106 In2Sn 0.974 2.05 0.2 0.72", "107 In4 1.012 1.58 0.3 0.97", "108 In3Sn 1.021 1.57 0.9 0.97", "109 In4 0.995 1.74 0.4 0.81", "110 In2Sn 0.981 1.90 0.8 0.83", "111 In3 0.982 1.86 0.9 0.58", "112 In3 1.035 1.49 0.6 0.77", "113 In3Sn 0.969 2.13 0.9 0.78", "114 In2Sn 1.027 1.62 0.4 1.13", "115 In3Sn 1.001 1.82 0.5 1.68", "116 In4 1.057 1.45 0.7 0.49", "117 In3Sn 1.009 1.61 0.4 1.18", "118 In3 0.980 1.92 0.4 1.01", "119 In4 0.997 1.75 1.0 0.77", "120 In4 0.969 2.06 1.1 1.37", "121 In3 0.973 2.25 0.8 0.42", "122 In3Sn 1.042 1.45 0.8 1.12", "123 InSn2 0.986 1.87 0.3 1.04", "124 In4 1.040 1.50 0.8 1.00", "125 In2Sn 0.994 1.76 0.9 0.51", "126 In4 1.035 1.56 0.8 1.21", "127 In3 0.979 1.93 0.8 0.81", "128 In3Sn 0.974 2.02 0.9 0.80", "129 In3Sn 1.038 1.47 0.8 0.81", "130 In3 0.998 1.81 0.8 0.85", "131 In3Sn 0.989 1.85 0.4 1.41", "132 In3 1.025 1.59 0.6 0.21", "133 In3Sn 1.036 1.44 0.7 0.66", "134 In4 0.988 1.67 1.2 0.38", "135 In4 0.989 1.77 0.8 1.23", "136 In2Sn 1.010 1.63 0.9 1.25", "137 In3 1.003 1.71 1.1 0.52", "138 In2Sn 0.975 2.03 0.9 0.40", "139 In3Sn 1.029 1.56 0.9 1.27", "140 In3Sn 1.036 1.52 0.5 1.87", "141 In3 0.990 1.78 1.2 0.84", "142 In4 0.979 1.99 0.8 1.23", "143 In3 0.995 1.70 0.6 1.18", "144 In3Sn 0.979 2.07 0.6 1.31", "145 In2Sn 0.981 1.84 0.9 0.65", "146 In2Sn 0.972 2.39 0.2 0.50", "147 In3Sn 0.998 1.78 0.8 1.08", "148 In2Sn 0.986 1.67 0.7 0.45", "149 In3 0.977 2.13 0.3 0.54", "150 In3Sn 0.994 1.76 1.0 0.32", "151 In4 0.976 2.09 0.3 1.09", "152 In2Sn 1.014 1.60 1.1 0.71", "154 In3Sn 0.974 2.25 0.6 2.05"], "mean_eV": 0.92, "standard_deviation_eV": 0.44, "mean_by_metals_eV": {"In3": "0.64 at 16 sites", "In2Sn": "0.73 at 16 sites", "In4": "0.94 at 27 sites", "In3Sn": "1.10 at 26 sites"}}, "O_on_which_no_minimum_was_kept": {"In3Sn": 2, "In4": 1, "In2Sn": 1}, "cell's_gap_eV": {"r²SCAN": 0.79, "HSE06": 1.71, "DD-PBE0": 2.32, "HISS": 2.64, "HSE06, relaxed": 1.78}, "lowest_at_charge_+1": [{"site": "O 79 (In3)", "its_metals_in_the_perfect_film_(and_how_many_O_each_has)": "In at 2.07 Å (7 O), In at 2.11 Å (6 O), In at 2.34 Å (6 O)", "hydrogen_is": "a hydroxyl", "hydrogen": [{"nearest_O_Å": 0.97, "next_O_Å": 2.28, "between_those_O_Å": 3.21, "nearest_O's_metals": "In at 2.08 Å (7 O), In at 2.13 Å (6 O)", "Bader_charge_e": 0.58}], "H's_wavenumbers_cm⁻¹": [3661, 948, 661], "film's_change": {"furthest_move": "O by 0.91 Å", "move_over_0.5_Å": "2 O", "bonds_broken": "4 In–O", "bonds_made": "3 In–O"}, "atoms_within_3.5_Å_xyz": "H 0.00 0.00 0.00; O -0.77 -0.58 0.08; O 1.28 1.83 -0.45; O 1.93 -1.32 -0.34; In 0.00 -2.40 -0.72; O 0.12 -0.66 -2.48; In -1.73 -0.52 1.92; In 2.74 0.42 0.59; O -1.38 1.71 2.01; In -0.11 3.02 0.67; In 0.45 1.61 -2.66; O 1.92 0.59 2.46; In -2.88 1.14 -1.52; O -3.41 0.57 0.49", "formation_energy_eV": {"r²SCAN": -1.91, "HSE06": -1.78, "DD-PBE0": -1.51, "HISS": -1.4, "HSE06, relaxed": -1.77}}, {"site": "O 97 (In2Sn)", "its_metals_in_the_perfect_film_(and_how_many_O_each_has)": "Sn at 2.02 Å (6 O), In at 2.02 Å (5 O), In at 2.26 Å (6 O)", "hydrogen_is": "a hydroxyl", "hydrogen": [{"nearest_O_Å": 0.973, "next_O_Å": 2.17, "between_those_O_Å": 3.02, "nearest_O's_metals": "In at 2.06 Å (6 O), Sn at 2.06 Å (6 O)", "Bader_charge_e": 0.62}], "H's_wavenumbers_cm⁻¹": [3602, 929, 684], "film's_change": {"furthest_move": "In by 1.26 Å", "move_over_0.5_Å": "5 In and 9 O", "bonds_broken": "9 In–O", "bonds_made": "6 In–O"}, "atoms_within_3.5_Å_xyz": "H 0.00 0.00 0.00; O 0.80 0.17 -0.53; O -0.80 -1.07 1.71; O -0.98 2.00 -0.19; Sn 0.63 1.95 -1.55; In 1.73 -1.57 -1.15; O 1.50 -2.31 0.90; O -0.31 -2.23 -1.82; In 1.17 -1.20 2.61; O 1.62 2.83 -0.02; In -2.06 0.28 2.66; O -2.97 0.23 -1.78; In -0.07 3.20 1.35", "formation_energy_eV": {"r²SCAN": -1.84, "HSE06": -1.6, "DD-PBE0": -1.33, "HISS": -1.11, "HSE06, relaxed": -1.59}}, {"site": "O 97 (In2Sn)", "its_metals_in_the_perfect_film_(and_how_many_O_each_has)": "Sn at 2.02 Å (6 O), In at 2.02 Å (5 O), In at 2.26 Å (6 O)", "hydrogen_is": "a hydroxyl", "hydrogen": [{"nearest_O_Å": 0.999, "next_O_Å": 1.6, "between_those_O_Å": 2.59, "nearest_O's_metals": "Sn at 2.07 Å (6 O), In at 2.10 Å (5 O)", "Bader_charge_e": 0.64}], "H's_wavenumbers_cm⁻¹": [3013, 1226, 781], "film's_change": {"furthest_move": "In by 1.35 Å", "move_over_0.5_Å": "2 In and 5 O", "bonds_broken": "6 In–O", "bonds_made": "2 In–O"}, "atoms_within_3.5_Å_xyz": "H 0.00 0.00 0.00; O 0.69 0.67 0.27; O -0.87 -1.26 -0.46; In 2.00 -0.23 1.65; Sn 0.41 2.66 -0.23; O -0.57 2.19 -1.95; Sn -2.90 -0.97 -0.50; In -0.52 -1.66 -2.59; O -1.23 2.75 1.08; O -1.03 -0.18 3.13; In -0.39 -3.30 0.00; O -2.38 -0.49 -2.45; O 1.14 -1.61 2.86", "formation_energy_eV": {"r²SCAN": -1.76, "HSE06": -1.79, "DD-PBE0": -1.5, "HISS": -1.53, "HSE06, relaxed": -1.77}}], "lowest_H⁻_at_charge_−1,_from_160_starts": [{"hydrogen_is": "H on metal", "hydrogen": [{"nearest_O_Å": 2.604, "its_metals": "In at 1.81 Å (6 O), In at 1.94 Å (5 O)", "Bader_charge_e": -0.4}], "H's_wavenumbers_cm⁻¹": [1615, 812, 553], "film's_change": {"furthest_move": "O by 1.81 Å", "move_over_0.5_Å": "9 O and 5 In", "bonds_broken": "9 In–O", "bonds_made": "6 In–O"}, "atoms_within_3.5_Å_xyz": "H 0.00 0.00 0.00; In -1.12 0.31 1.38; In 0.51 -1.40 -1.24; O -0.14 2.00 -1.66; O 2.49 -0.38 -0.82; O -2.49 -1.16 0.01; O 1.82 -1.67 1.74; O -0.87 2.53 1.47; O -0.07 -3.06 -0.10; O -1.08 -1.85 2.19; O 0.60 -0.06 -3.02; O -2.86 1.49 -0.03; O -0.04 0.66 3.21; In 0.36 3.33 -0.14; O 2.41 1.56 1.96", "formation_energy_eV": {"r²SCAN": 1.39, "HSE06": 1.27, "DD-PBE0": 1.0, "HISS": 0.83, "HSE06, relaxed": 1.22}}, {"hydrogen_is": "H on metal", "hydrogen": [{"nearest_O_Å": 2.591, "its_metals": "In at 1.80 Å (6 O), In at 1.93 Å (5 O)", "Bader_charge_e": -0.4}], "H's_wavenumbers_cm⁻¹": [1639, 788, 545], "film's_change": {"furthest_move": "O by 1.79 Å", "move_over_0.5_Å": "3 O and 2 In", "bonds_broken": "7 In–O", "bonds_made": "3 In–O"}, "atoms_within_3.5_Å_xyz": "H 0.00 0.00 0.00; In -1.13 0.37 1.35; In 0.52 -1.38 -1.25; O -0.12 2.07 -1.56; O 2.49 -0.34 -0.83; O -2.50 -1.16 0.00; O 1.81 -1.60 1.71; O -1.06 -1.83 2.17; O 0.61 0.03 -3.01; O -0.10 -3.07 -0.16; O -0.86 2.62 1.47; O -2.80 1.48 -0.01; O -0.07 0.74 3.22", "formation_energy_eV": {"r²SCAN": 1.44, "HSE06": 1.24, "DD-PBE0": 0.97, "HISS": 0.7, "HSE06, relaxed": 1.19}}], "level_(+1/−1)_with_H⁻_alone_at_−1,_from_the_conduction_edge_eV": {"r²SCAN": 1.65, "HSE06": 1.51, "DD-PBE0": 1.24, "HISS": 1.12, "HSE06, relaxed": 1.48}, "methods_agree_on_its_sign": true, "lowest_hydroxyls_beside_two_trapped_electrons_at_charge_−1,_from_367_starts": [{"hydrogen_is": "a hydroxyl", "hydrogen": [{"nearest_O_Å": 1.056, "next_O_Å": 1.41, "between_those_O_Å": 2.45, "nearest_O's_metals": "In at 2.06 Å (6 O), In at 2.06 Å (6 O)", "Bader_charge_e": 0.64}], "trapped_electrons": {"of_the_highest_filled_level": "In with 3 O has 22% (and gains 0.71 e), Sn with 5 O has 9% (and gains 0.38 e)", "closest_of_those_metals": "In–Sn at 3.04 Å, against 3.27 in the perfect film"}, "H's_wavenumbers_cm⁻¹": [2017, 1351, 1172], "film's_change": {"furthest_move": "O by 2.42 Å", "move_over_0.5_Å": "5 O and 4 In", "bonds_broken": "8 In–O and 1 Sn–O", "bonds_made": "7 In–O"}, "atoms_within_3.5_Å_xyz": "H 0.00 0.00 0.00; O -0.24 -0.90 0.50; O 0.07 1.28 -0.58; O 0.94 -0.72 -2.19; In -0.91 -0.38 2.38; In 0.93 -2.38 -0.33; In -1.97 1.40 -1.16; O -2.59 0.54 0.98; In 0.55 2.78 0.88; O 2.78 -1.19 0.10; O -0.63 1.81 2.42; In 0.99 1.58 -2.47; O -2.38 -0.57 -2.12; O 2.47 2.18 0.26; In -2.59 -2.02 -0.61", "formation_energy_eV": {"r²SCAN": 0.89, "HSE06": 0.63, "DD-PBE0": 0.36, "HISS": 0.32, "HSE06, relaxed": 0.58}, "notes": ["Here, in r²SCAN, the highest filled level lies over the conduction edge or within 0.3 eV of it, so in a larger cell the band may take its electrons.", "The film doesn't go back once this form is undone, but in r²SCAN stays 0.94 eV over where it began, which could hide a gain of its own."]}, {"hydrogen_is": "a hydroxyl", "hydrogen": [{"nearest_O_Å": 0.971, "next_O_Å": 2.6, "between_those_O_Å": 2.81, "nearest_O's_metals": "In at 2.22 Å (6 O), In at 2.29 Å (6 O), In at 2.38 Å (7 O)", "Bader_charge_e": 0.51}], "trapped_electrons": {"of_the_highest_filled_level": "In with 4 O has 18% (and gains 0.69 e), In with 5 O has 14% (and gains 0.48 e)", "closest_of_those_metals": "In–In at 2.89 Å, against 3.64 in the perfect film"}, "H's_wavenumbers_cm⁻¹": [3560, 895, 653], "film's_change": {"furthest_move": "O by 2.74 Å", "move_over_0.5_Å": "8 O, 1 Sn and 1 In", "bonds_broken": "7 In–O and 2 Sn–O", "bonds_made": "8 In–O and 1 Sn–O"}, "atoms_within_3.5_Å_xyz": "H 0.00 0.00 0.00; O 0.05 -0.95 -0.22; In 0.96 1.60 1.71; In -0.53 -0.59 -2.41; In -0.55 2.41 -0.62; O 1.25 0.66 -2.18; O -2.58 -0.61 0.25; O 0.19 -0.26 2.66; In -1.33 -1.74 1.56; In 2.00 -1.74 0.49; O 2.58 0.34 0.72; O -1.74 1.03 -1.89; O 0.55 -2.90 1.44; Sn 3.01 0.87 -1.21", "formation_energy_eV": {"r²SCAN": 1.03, "HSE06": 0.94, "DD-PBE0": 0.65, "HISS": 0.75, "HSE06, relaxed": 0.89}, "notes": ["Here, in r²SCAN, the highest filled level lies over the conduction edge or within 0.3 eV of it, so in a larger cell the band may take its electrons.", "The film doesn't go back once this form is undone, but in r²SCAN stays 2.06 eV over where it began, which could hide a gain of its own."]}, {"hydrogen_is": "a hydroxyl", "hydrogen": [{"nearest_O_Å": 0.97, "next_O_Å": 2.21, "between_those_O_Å": 3.08, "nearest_O's_metals": "In at 2.28 Å (6 O), In at 2.36 Å (5 O), In at 2.39 Å (7 O)", "Bader_charge_e": 0.57}], "trapped_electrons": {"of_the_highest_filled_level": "Sn with 4 O has 19% (and gains 0.83 e), In with 5 O has 9% (and gains 0.29 e)", "closest_of_those_metals": "Sn–In at 2.96 Å, against 3.66 in the perfect film"}, "H's_wavenumbers_cm⁻¹": [3657, 945, 674], "film's_change": {"furthest_move": "O by 1.86 Å", "move_over_0.5_Å": "1 O and 1 In", "bonds_broken": "2 In–O and 1 Sn–O", "bonds_made": "2 In–O"}, "atoms_within_3.5_Å_xyz": "H 0.00 0.00 0.00; O -0.34 0.23 -0.88; O -0.37 -0.34 2.15; O 2.29 -0.90 0.08; O 1.04 2.08 0.83; Sn -1.00 1.56 1.88; In 1.41 -0.91 -2.05; In 0.40 2.34 -1.33; In -2.54 1.01 -0.59; O -2.71 -1.12 0.14; In -1.50 -1.99 1.73; O 1.66 1.17 -2.38; O -0.47 -2.21 -2.27; O -0.01 -3.24 0.67; In 2.94 0.69 1.39; In 1.92 -2.61 1.20", "formation_energy_eV": {"r²SCAN": 1.15, "HSE06": 1.04, "DD-PBE0": 0.76, "HISS": 0.83, "HSE06, relaxed": 0.99}}], "that_level_with_the_lower_of_H⁻_and_a_hydroxyl_beside_two_trapped_electrons_eV": {"r²SCAN": 1.4, "HSE06": 1.21, "DD-PBE0": 0.93, "HISS": 0.93, "HSE06, relaxed": 1.17}, "methods_agree_on_that_one's_sign": true, "note_on_it": "In r²SCAN it rests on a shallow trap, whose electrons the band may take in a larger cell.", "notes": ["The defect was undone at 66 minima of charge +1, and the film gained under 0.05 eV at each."], "run_times": ["rough r²SCAN relaxations of a search, in our DFT code, 172 runs (155 to 156 atoms): 112 to 2,940 s each on 4 vCPUs (AMD EPYC, Intel Xeon).", "r²SCAN single points at the search's sites, with the search for lower states, in our DFT code, 4 runs (156 atoms): 63 to 102 s each on one H100.", "r²SCAN relaxation and single point, in our DFT code, 16 runs (155 to 156 atoms): 174 to 825 s each on 8 vCPUs (AMD EPYC, Intel Xeon).", "single points in HSE06, DD-PBE0, HISS, with the search for lower states, in our DFT code, 20 runs (155 to 156 atoms): 37 to 56 s each on one H100.", "HSE06 relaxation and single point, in our DFT code, 12 runs (155 to 156 atoms): 20 to 32 s each on one H100.", "single points in r²SCAN, HSE06, DD-PBE0, HISS, with the search for lower states, in our DFT code (155 atoms): 1,878 s on 32 vCPUs (AMD EPYC).", "single points in HSE06, with the search for lower states, in our DFT code (155 atoms): 1,528 s on 32 vCPUs (Intel Xeon).", "the whole cell's rough r²SCAN force constants, by finite differences, in our DFT code, 17 runs (156 atoms): 111 to 162 s each on one H100.", "single points in HSE06, DD-PBE0, HISS, with the search for lower states, in our DFT code, 4 runs (156 atoms): 1,410 to 2,382 s each on 16 vCPUs (Intel Xeon).", "HSE06 relaxation and single point, in our DFT code, 2 runs (156 atoms): 775 to 882 s each on 16 vCPUs (Intel Xeon).", "r²SCAN saddle search and single point, in our DFT code, 10 runs (156 atoms): 209 to 870 s each on 8 vCPUs (AMD EPYC, Intel Xeon).", "HSE06 saddle search and single point, in our DFT code, 9 runs (156 atoms): 28 to 39 s each on one H100.", "HSE06 saddle search and single point, in our DFT code (156 atoms): 698 s on 16 vCPUs (AMD EPYC).", "the molecule H₂ in each method, in our DFT code (2 atoms): 97 s on 8 vCPUs (AMD EPYC).", "r²SCAN force constants by finite differences, in our DFT code, 12 runs (156 atoms): 172 to 1,097 s each on 8 vCPUs (AMD EPYC, Intel Xeon)."]}